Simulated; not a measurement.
{"formula": "Y3NS3", "space_group": "Pnma", "property": "refractive index and optical absorption", "method": {"name": "r²SCAN by independent particles, moved to HSE06's gap, without excitons, local fields, phonons or spin–orbit coupling", "program": "dft", "known_error": "In our tests on 54 crystals with direct gaps over 1.2 eV, it missed the refractive index measured below the gap by 3% on average, while Abbe numbers were about a quarter too high, and absorption near the edge was often only half the measured."}, "notes": ["The onsets share the error of HSE06's gap. In our tests on 150 semiconductors to which it gave 1 to 4 eV, HSE06 missed the measured gap by 0.3 eV on average, and was up to about 1 eV too narrow in ionic ones.", "The remaining notes are on the crystal's structure and ground state.", "The gap in r²SCAN is typically 20 to 30% too narrow, by our tests."], "caution": "The crystal's structure or ground state is in some doubt; see the notes after the results.", "values": {"refractive_index_at_long_wavelengths": 2.48, "electronic_permittivity": 6.15, "refractive_index_at_589_nm": 2.63, "refractive_index_at_589_nm_by_polarisation": {"along a": 2.64, "along b": 2.63, "along c": 2.63}, "birefringence_at_long_wavelengths": 0.008, "birefringence_at_589_nm": 0.009, "abbe_number": null, "onset_of_direct_absorption_at_1_per_μm_eV": 2.86, "onset_above_band_gap_eV": 0.51, "onset_of_direct_absorption_at_10_per_μm_eV": 3.53, "direct_absorption_at_589_nm_per_μm": 0, "efficiency_of_an_ideal_solar_cell_0.5_μm_thick_by_direct_absorption_percent": 6.0}, "structure": {"cell": {"a": 11.947, "b": 3.82, "c": 12.906}, "sites": [["Y", "4c", 0.0486, 0.25, 0.1419], ["Y", "4c", 0.0644, 0.25, 0.6324], ["Y", "4c", 0.2101, 0.25, 0.8589], ["N", "4c", 0.033, 0.25, 0.798], ["S", "4c", 0.0947, 0.25, 0.4033], ["S", "4c", 0.2764, 0.25, 0.1919], ["S", "4c", 0.3673, 0.25, 0.4904]], "relaxed_in": "r²SCAN", "starting_structure": "a calculated one from the Alexandria database"}, "ground_state": {"method": "r²SCAN", "program": "dft", "energy_above_hull_meV_per_atom": 9, "magnetic_order": "none"}, "notes_on_the_results": {"notes": ["Every transition is moved up by 0.53 eV, which makes the least direct gap 2.35 eV, as in HSE06. That is also its band gap.", "The transition across r²SCAN's least direct gap, at Γ, is forbidden or nearly so: its Kane energy 2|p|²/m is under 0.01 eV. The first transition at that point whose mean Kane energy is 1 eV or more lies 1.12 eV higher.", "Direct absorption that is under 1 per μm, but can still matter in a thick piece, begins at the least direct gap of 2.35 eV.", "Some polarisation reaches 1 per μm at 2.82 eV, and at 2.99 eV all of them do, a spread of 0.18 eV. By axis, it is first reached at 2.85 eV along a, 2.99 eV along b and 2.82 eV along c.", "Up to 9 eV, the mean ε₂, smoothed by 0.1 eV, has a peak of 9.2 at 5.7 eV.", "The mean index rises by 0.1429 from 656 to 486 nm, for an Abbe number of 11.4, which doesn't count, since the crystal absorbs at or near those wavelengths.", "Sunlight (AM1.5G) offers 8.2 mA/cm² above the band gap of 2.35 eV, of which a film 500 nm thick on a mirror, with no reflection at its front, absorbs 3.2. With only the radiative loss of a perfect absorber with that gap, a film's efficiency would be 6.0%.", "The remaining notes are on the crystal's structure and ground state.", "Learned potentials relaxed some other structures of this formula and put them higher, and DFT didn't calculate them, so one may still be lower."]}, "run_times": {"this_property": ["HSE06 single point with band energies (28 atoms, 24 k-points, bands at 5 k-points): 27 s on 32 vCPUs (AMD EPYC).", "r²SCAN single point with independent-particle optics (28 atoms, 32 k-points, 284 bands, k·p interpolation between the k-points): 3.1 min on 4 vCPUs (AMD EPYC).", "r²SCAN single point with independent-particle optics (28 atoms, 32 k-points, 1 k-point for the optics, 106 empty bands): 55 s on 4 vCPUs (AMD EPYC).", "Together these used 31 vCPU-minutes."]}}